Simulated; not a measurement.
{"formula": "Sr2BiCuO6", "space_group": "C2/m", "property": "elastic stiffness", "method": {"name": "r²SCAN, from the stresses under strains of about 1% with the atoms relaxed, at 0 K", "program": "dft", "known_error": "In our tests of r²SCAN on semiconductors and insulators without moments, the bulk modulus was typically 6% from the measured one (167 crystals), and the shear modulus 4%, mostly too high (57)."}, "notes": ["The constants are the independent ones, in Voigt's notation, with x along a and y in the plane of a and b.", "The first three moduli are a polycrystal's, as Hill's means of Reuss's and Voigt's bounds, and they give the sound speeds and the Debye temperature. The hydrostatic bulk modulus is a single crystal's, in the limit of zero pressure. The minimum conductivity is Cahill's estimate of what vibrations alone would carry in the same solid fully disordered, at high temperature, and isn't the crystal's.", "An elastically stable crystal can still have unstable vibrations.", "The values leave out spin–orbit coupling.", "The remaining notes are on the crystal's structure and ground state.", "In our tests on oxides and fluorides of Cu or Ag that is beyond divalent, the gap in r²SCAN was typically 45 to 65% narrower than HSE06's, which may itself be too wide."], "caution": "Some of these results are doubtful; see the notes after them.", "values": {"bulk_modulus_GPa": 103, "shear_modulus_GPa": 29.4, "young_modulus_GPa": 80.7, "poisson_ratio": 0.37, "elastically_stable": true, "elastic_constants_GPa": {"C11": 133, "C12": 63.6, "C13": 55.1, "C22": 207, "C23": 97.5, "C33": 247, "C44": 72.4, "C55": 6.3, "C66": 23.8, "C15": -13.7, "C25": -1.6, "C35": 10.2, "C46": 2.3}, "density_g_per_cm3": 6.37, "hydrostatic_bulk_modulus_GPa": 92.8, "bulk_modulus_bounds_GPa": [92.8, 113], "shear_modulus_bounds_GPa": [13.6, 45.3], "universal_anisotropy_index": 12, "bulk_over_shear_modulus": 3.5, "young_moduli_along_x_y_z_GPa": [73.4, 155, 155], "linear_compressibilities_along_x_y_z_per_TPa": [7.81, 2.19, 0.77], "longitudinal_sound_speed_km_per_s": 4.73, "transverse_sound_speed_km_per_s": 2.15, "mean_sound_speed_km_per_s": 2.42, "debye_temperature_K": 298, "minimum_lattice_thermal_conductivity_W_per_m_K": 0.86}, "structure": {"cell": {"a": 11.239, "b": 5.442, "c": 5.128, "beta": 115.25}, "sites": [["Sr", "4i", 0.2577, 0, 0.7921], ["Bi", "2a", 0, 0, 0], ["Cu", "2d", 0, 0.5, 0.5], ["O", "4i", 0.1963, 0, 0.2717], ["O", "8j", 0.0665, 0.2679, 0.7847]], "relaxed_in": "r²SCAN", "starting_structure": "a calculated one from the Alexandria database"}, "ground_state": {"method": "r²SCAN", "program": "dft", "energy_above_hull_meV_per_atom": 60, "magnetic_order": "none"}, "notes_on_the_results": {"notes": ["The crystal is so anisotropic that its polycrystal's shear modulus, and what follows from that, is only a rough guide."]}, "run_times": {"this_property": ["r²SCAN relaxation in a fixed cell for the elastic constants, 9 runs (10 atoms, 384 k-points): from 7 s (1 step) to 34 s (5 steps) on 16 vCPUs, summing to 3.0 min.", "r²SCAN single point for the elastic constants (10 atoms, 384 k-points): 25 s on 4 vCPUs (AMD EPYC).", "Together these used 49 vCPU-minutes."]}}